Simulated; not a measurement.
{"property": "capture of carriers at a defect's level", "host": "monoclinic HfO₂", "formula": "HfO2", "space_group": "P2_1/c", "defect": "Si on a site of Hf next to an interstitial N", "symbol": "Si_Hf–N_i", "level": "(-2/-3)", "method": "Every value is calculated by DFT, and not measured, in our plane-wave PAW DFT code. Each is under its method's name: the screened hybrid HSE06; DD-r²SCAN, which is r²SCAN with a share of 1/ε∞ = 0.22 of unscreened exact exchange; the middle-range hybrid HISS; or plain r²SCAN, whose gap is too narrow. The cell has 144 sites, on r²SCAN's lattice, with one mean-value k-point and smooth cutoffs centred on 510 eV (HSE06 and HISS) and 540 eV (DD-r²SCAN and r²SCAN). Each charge's start came from a search of many sites, shapes and spins in r²SCAN and HSE06, on an earlier build. HSE06 relaxed those starts. To find two states that a downhill path joins, one charge's structure is then given the other charge and relaxed. Each method relaxed both states at those spins, and followed each along the line through the minima, with closed shells kept unpolarised. Lower electronic states were searched for at both minima's structures, and not at the other points. The points take a looser SCF tolerance than the default, which moved a test's energy by under 0.2 meV. Where the carrier leaves its orbital on the defect, the difference of the two curves is extended as a straight line. Levels have Kumagai and Oba's correction (Phys. Rev. B 89, 195205), and count from that method's own band edges. The ions beyond the cell are added, as a second vibration that a point charge displaces, to the relaxation energies, Huang–Rhys factors, light, barriers and cross-sections. Cross-sections follow Alkauskas, Yan and Van de Walle (Phys. Rev. B 90, 075202), on each method's anharmonic curves. All take HSE06's electron–phonon coupling with the bands within 26 meV of the edge, uncorrected for the cell's charge, and a point charge's Sommerfeld factor at HSE06's harmonic mean mass. That analysis is by our own code. There is no spin–orbit coupling, dispersion term, vibrational entropy or narrowing of the gap by vibrations.", "lab_check": {"result": "This kind missed most of the marks that were set before it was compared with measurements. Only its levels passed. The figures are HSE06's, mostly for Si, Ge and GaN, and no gate oxide or silicon nitride was checked.", "levels": "Passed in HSE06 and DD-r²SCAN, and missed in the other two. 55 of 57 were found, and missed by 0.13 eV on average (10% of the gap), and by up to 0.67. DD-r²SCAN's missed by 0.13, HISS's by 0.18 and r²SCAN's by 0.28. Differences within a host missed by 0.14 eV, which is 90% of their mean size, though those over 0.2 eV had the right sign in 93% of pairs. The only three in oxides (Ga₂O₃ and ZnO) were all about 0.4 eV too shallow (34 to 71% of their depth). HSE06's gaps of GaN and AlN are 8% too narrow, and the other hybrids' 5 to 16% too wide. Oxides' gaps may be further off.", "relaxation_energies": "Missed. 20 were too large by 0.17 eV on average (53% of the measured mean), as an offset and not a factor, and the other hybrids' were larger still. In GaN about 0.07 eV of that comes from how the measured ones are defined. Changes within a host were good to 28%, and those over 0.1 eV had the right sign in 96% of pairs. Ten phonon energies were 37% too low, largely as they leave out the ions beyond the cell.", "light": "Missed. All 16 energies were too low, by 0.45 eV on average (17%; DD-r²SCAN's missed by 12% and HISS's by 11%) and by up to 1.3 in ZnO, though changes over 0.2 eV within a host all had the right sign. Ten widths in GaN were within 11% on average, but their order was unreliable.", "cross_sections": "Missed badly. 30 of 44 got a value. The 16 that release under three times their relaxation energy were off by a median factor of 10, and by up to 10⁵. The other 14 were off by a median factor of about 6,000, and by up to 10¹⁰ or more, nearly all too low, as were all 7 at attractive centres.", "barriers": "Missed. The cross-sections' own had a value for only 11, which missed by 0.02 eV on average, or as much as their size. Of the 16 classical barriers on the curves, 8 were under 0.1 eV, and the rest were 0.12 to 2.3 eV. So a high barrier or a small cross-section here doesn't show that the real capture is slow."}, "known_error": "A random sample, of 69 levels of 25 defects, was repeated in HSE06 in a cell about twice as large, at one k-point. In gaps over 2 eV the levels moved by 0.3% of the gap on average, the relaxation energies by 1.5% of their mean and the barriers by 5% of theirs. In narrower gaps those were 1.3%, 7% and 27%, the last mostly in a few cases. Cross-sections typically moved under twofold, but at worst by over 10⁵ (in Ge). By the later, fuller set of those repeats, about one in nine distances between the minima, and one in seven Huang–Rhys factors, moved by 10% or more. Searching 26 crossings in all coordinates changed their barriers by about 20% of their mean, and lowered 5 by over 0.1 eV. In a small cell, VASP's HSE06 repeated 172 sums of the two relaxation energies to 0.3% of their mean in the wider gaps, and to 0.5% in the narrower. In one more it ended in another electronic state, and was 55% higher. A barrier that rests on an extended curve is rough. Searching 61 defects again, with three times the random moves, found a lower state at 7 of their 183 stable charges (4%).", "definitions": "Q is the mass-weighted distance along the straight line from the higher charge's minimum (x = 0) to the lower's (x = 1). A charge's relaxation energy is its energy at the other's structure above its own minimum. Its phonon energy is from the cell's curvature along Q about that minimum, and its Huang–Rhys factor counts the phonons in its relaxation. A barrier on the curves is the least classical energy at which the two states meet, with the carrier at its band's edge. Tunnelling or a crossing off the line can make a real activation energy far lower, and a repulsive centre's field adds to it. Marcus's is (released − λ)²/4λ, for the mean relaxation energy λ, where the two are within twofold. A capture is inverted if it releases more than the final charge's relaxation energy. Light's energies are vertical ones, between the level and that band's edge. They're given where they lie in the gap and both charges keep the carrier on the defect, and don't show that it glows. A width is at half height, for a Gaussian. It takes one vibration along the line for all those in the cell, and so is narrower than they would give wherever soft and stiff ones both take part. A cross-section is for direct capture by many phonons alone, into one final structure, and is the coefficient over √(3kT/m), with the density-of-states mass. It leaves out capture through excited or hydrogen-like states, other vibrations, Auger capture and light, so a real one can be far larger. The carrier is taken to be in its band, though many oxides trap holes by themselves. A host's atom between the sites, with an empty site beside it, has sometimes just swung aside by about 1 Å, with its bonds whole. A small v is a vacancy.", "notes_with_values_in_HSE06_unless_they_name_another_method": ["In this host HSE06 traps a hole with no defect, about 0.11 eV from its band's edge. So a defect binds one only by as much as its level is deeper than that.", "Some of these results are doubtful; see the notes after them."], "band_gap_eV": {"HSE06": 5.72, "DD-r²SCAN": 6.58, "HISS": 6.58, "r²SCAN": 4.59}, "level_above_valence_band_eV": {"HSE06": 2.13, "DD-r²SCAN": 2.59, "HISS": 2.64, "r²SCAN": 1.42}, "distance_between_the_minima_u½Å": {"HSE06": 3.75, "DD-r²SCAN": 3.81, "HISS": 3.86, "r²SCAN": 3.51}, "longest_move_of_an_atom_Å": {"HSE06": 0.24, "DD-r²SCAN": 0.22, "HISS": 0.21, "r²SCAN": 0.22}, "part_of_each_relaxation_energy_from_ions_beyond_the_cell_eV": 0.28, "states": [{"charge": -2, "net_spin_μB": 1, "structure_in_HSE06": "One O lies between the sites, with 5 O at 2.06 to 2.61 Å, 3 Hf at 2.12 to 2.28 Å and 1 N at 2.37 Å. One N lies 0.79 Å from a 3-fold site of O, with 1 Si at 1.68 Å, 3 Hf at 2.08 to 2.19 Å and 6 O at 2.37 to 2.67 Å. One Si lies between the sites, with 3 O at 1.63 to 1.68 Å and 1 N at 1.68 Å. A 7-fold site of Hf is empty, 5.24 Å from the O, 2.99 Å from the N and 1.31 Å from the Si.", "relaxation_energy_eV": {"HSE06": 1.2, "DD-r²SCAN": 1.3, "HISS": 1.43, "r²SCAN": 0.87}, "phonon_energy_meV": {"HSE06": 28, "DD-r²SCAN": 28, "HISS": 28, "r²SCAN": 26}, "Huang_Rhys_factor": {"HSE06": 37.0, "DD-r²SCAN": 40.0, "HISS": 44.0, "r²SCAN": 26.0}}, {"charge": -3, "net_spin_μB": 0, "structure_in_HSE06": "One O lies between the sites, with 3 Hf at 2.06 to 2.14 Å, 1 N at 2.34 Å and 5 O at 2.39 to 2.66 Å. One N lies 0.88 Å from a 3-fold site of O, with 1 Si at 1.67 Å, 3 Hf at 2.07 to 2.17 Å and 6 O at 2.34 to 2.65 Å. One Si lies between the sites, with 3 O at 1.63 to 1.68 Å and 1 N at 1.67 Å. A 7-fold site of Hf is empty, 5.17 Å from the O, 2.92 Å from the N and 1.26 Å from the Si.", "relaxation_energy_eV": {"HSE06": 1.75, "DD-r²SCAN": 1.79, "HISS": 1.87, "r²SCAN": 1.54}, "phonon_energy_meV": {"HSE06": 29, "DD-r²SCAN": 29, "HISS": 30, "r²SCAN": 29}, "Huang_Rhys_factor": {"HSE06": 54.0, "DD-r²SCAN": 55.0, "HISS": 57.0, "r²SCAN": 47.0}}], "electron_capture": {"reaction": "Si_Hf–N_i(-2) + e⁻ → Si_Hf–N_i(-3)", "centre": "repulsive", "energy_released_eV": {"HSE06": 3.59, "DD-r²SCAN": 3.99, "HISS": 3.93, "r²SCAN": 3.17}, "Marcus's_barrier_eV": {"HSE06": 0.76, "DD-r²SCAN": 0.96, "HISS": 0.79, "r²SCAN": 0.8}, "emitted_light_eV": {"HSE06": 1.84, "DD-r²SCAN": 2.2, "HISS": 2.06, "r²SCAN": 1.63}, "its_width_at_0_K_eV": {"HSE06": 0.63, "DD-r²SCAN": 0.63, "HISS": 0.64, "r²SCAN": 0.6}, "absorbed_light_that_frees_the_carrier_eV": {"HSE06": 4.79, "DD-r²SCAN": 5.3, "HISS": 5.36, "r²SCAN": 4.04}, "direct_multiphonon_cross_section_at_300_K_cm²": {"HSE06": "under 1e-24", "DD-r²SCAN": "under 1e-24", "HISS": "under 1e-24", "r²SCAN": "under 1e-24"}, "in_HSE06": {"coupling_eV_per_u½Å": 0.0003, "coupling_taken_at": "Si_Hf–N_i(-3)", "Sommerfeld_factor_at_300_K": 0.00016}}, "hole_capture": {"reaction": "Si_Hf–N_i(-3) + h⁺ → Si_Hf–N_i(-2)", "centre": "attractive", "energy_released_eV": {"HSE06": 2.13, "DD-r²SCAN": 2.59, "HISS": 2.64, "r²SCAN": 1.42}, "barrier_rests_on_an_extended_curve_in": "DD-r²SCAN and HISS", "barrier_on_the_curves_eV": {"HSE06": "not found, as the level stops moving", "DD-r²SCAN": "0.2 to 0.3, by where the extension begins", "r²SCAN": "not found, as the level stops moving"}, "Marcus's_barrier_eV": {"HSE06": 0.07, "DD-r²SCAN": 0.17, "HISS": 0.15, "r²SCAN": 0.01}, "emitted_light_eV": {"HSE06": 0.93, "DD-r²SCAN": 1.28, "HISS": 1.21, "r²SCAN": 0.54}, "its_width_at_0_K_eV": {"HSE06": 0.4, "r²SCAN": 0.39}, "absorbed_light_that_frees_the_carrier_eV": {"HSE06": 3.88, "DD-r²SCAN": 4.38, "HISS": 4.51, "r²SCAN": 2.96}, "doubts_on_the_cross_section": "An attractive centre often captures much faster through its hydrogen-like states.", "direct_multiphonon_cross_section_at_300_K_cm²": {"HISS": 1.7e-16}, "in_HSE06": {"coupling_eV_per_u½Å": 0.0045, "coupling_taken_at": "Si_Hf–N_i(-2)", "Sommerfeld_factor_at_300_K": 45.0}}, "agreement_between_methods": {"the_level_lies": {"in the gap's lower half": "HSE06, DD-r²SCAN, HISS and r²SCAN"}, "the_electron's_capture_is": {"inverted": "HSE06, DD-r²SCAN, HISS and r²SCAN"}, "the_hole's_capture_is": {"inverted": "HSE06, DD-r²SCAN, HISS and r²SCAN"}, "range_of_λ_among_the_hybrids_as_percent_of_its_mean": 11}, "atoms_in_HSE06": {"orbital_that_takes_the_carrier": "By Löwdin's projections at x = 0.5 and one k-point, which can make like atoms differ, it has 51% on O1 (mostly p) and 28% on O5 (mostly p), and 2% on the half of the atoms that is furthest from the defect.", "bonds_and_near_distances_that_change_most_Å_from_-2_to_-3": ["O1–O5 2.06 → 2.39", "Hf3–O1 2.278 → 2.064", "Hf3–O10 2.243 → 2.449", "Hf3–O4 2.563 → 2.696", "Hf1–O1 2.229 → 2.134", "Hf3–O9 2.368 → 2.459", "Hf2–O11 2.218 → 2.306"], "columns": "atom | place at x = 0, in Å from the defect's middle | move to x = 1, in Å | moments at x = 0 and 1, in μB | Bader charges likewise", "about_those_places": "The cell is periodic, and some of these atoms lie nearer to each other, or to the defect's middle, by their images in the next cell than by these places."}, "curves_in_HSE06": {"columns": "x | Q in u½Å | the cell's energy in eV above its own minimum, of Si_Hf–N_i(-2) | of Si_Hf–N_i(-3). Brackets mark a point that the curve leaves out, as one charge's electrons are changing their state there or before it, and a dash one that wasn't obtained.", "points": ["-1.29 | -4.85 | 2.617 | (7.304)", "-0.98 | -3.66 | 1.421 | (5.826)", "-0.66 | -2.48 | 0.619 | 4.160", "-0.34 | -1.28 | 0.157 | 2.684", "0.00 | 0.00 | 0.000 | 1.470", "0.25 | 0.94 | 0.076 | 0.819", "0.50 | 1.87 | 0.291 | 0.362", "0.75 | 2.81 | 0.606 | 0.090", "1.00 | 3.75 | 0.916 | 0.000", "1.31 | 4.92 | 1.276 | 0.139", "1.65 | 6.18 | (1.858) | 0.600", "1.99 | 7.46 | – | 1.402", "2.34 | 8.79 | – | 2.602"]}, "host_crystal": {"primitive_cell_Å": ["5.1136 0.0000 -0.0068", "0.0000 5.1816 0.0000", "-0.8647 0.0000 5.2237"], "supercell_matrix": [[-1, 2, -1], [1, 2, 1], [2, -1, -1]], "nearest_image_Å": 12.4, "means_over_directions_in_r²SCAN": {"optical_permittivity": 4.55, "static_permittivity": 17.6, "mean_longitudinal_optical_phonon_meV": 83}, "masses_of_one_band_and_valley_in_HSE06": {"electron": {"density_of_states": 1.6, "harmonic_mean": 1.3}, "hole": {"density_of_states": 3.1, "harmonic_mean": 2.7}}}, "notes_on_the_results": {"notes_with_values_in_HSE06_unless_they_name_another_method": ["This Si_Hf–N_i(-2) lies 0.23 eV above the lowest that was found at that charge, and so is metastable. The level between the two charges' lowest states is at 2.35 eV from the valence band's edge.", "In Si_Hf–N_i(-2), Si has left its site.", "Si_Hf–N_i(-2) is never the lowest charge (a negative U), by at least 1.32 eV: -1 and -3 are equal at 3.67 eV from the valence band's edge.", "In Si_Hf–N_i(-3), Si has left its site.", "In HSE06 and r²SCAN the level stops moving along the line before it reaches the valence band. An excited state, which an extended curve may follow, or other motions could still take it there, so this doesn't show that holes are captured slowly.", "In HSE06 and r²SCAN the carrier moves to other atoms on the way to the valence band, and the curves follow it. Its first orbital might still reach the band.", "In DD-r²SCAN and HISS the carrier changes its orbital on the defect between the minima. The curves keep to one orbital, so barriers beyond that change are less sure."]}, "run_times": ["HSE06 relaxation and search for lower electronic states in our DFT code, 4 runs (145 atoms): 30 to 46 s each on one H100.", "HSE06 in our DFT code: both charges' relaxations, the points of both curves, and the searches for lower electronic states (145 atoms): 242 s on one H100.", "HSE06 relaxation of the perfect supercell, and band edges in the primitive cell, in our DFT code (144 atoms): 19 s on one H200.", "HSE06 electron–phonon couplings with the band edges in our DFT code (145 atoms): 163 s on one H100.", "DD-r²SCAN in our DFT code: both charges' relaxations, the points of both curves, and the searches for lower electronic states (145 atoms): 323 s on one H100.", "DD-r²SCAN relaxation of the perfect supercell, and band edges in the primitive cell, in our DFT code (144 atoms): 17 s on one H200.", "HISS in our DFT code: both charges' relaxations, the points of both curves, and the searches for lower electronic states (145 atoms): 317 s on one H100.", "HISS relaxation of the perfect supercell, and band edges in the primitive cell, in our DFT code (144 atoms): 49 s on one H200.", "r²SCAN in our DFT code: both charges' relaxations, the points of both curves, and the searches for lower electronic states (145 atoms): 1,044 s on 32 vCPUs (Intel Xeon 6975P-C).", "r²SCAN relaxation of the perfect supercell, and band edges in the primitive cell, in our DFT code (144 atoms): 20 s on 32 vCPUs (AMD EPYC)."]}